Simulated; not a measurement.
{"formula": "Sc3CoNi", "space_group": "Pmmn", "property": "electric field gradients and quadrupole couplings", "method": {"name": "r²SCAN", "program": "our DFT code", "known_error": "In our tests on 74 crystals, none a known magnet or with a U, 83 quadrupole couplings lay typically 10% from the measured ones, but small ones can be far off, and in four salts with nearly degenerate d orbitals Fe's Mössbauer splittings were mostly 1.6 to 3 times too large."}, "notes": ["The gradients are for atoms at rest. Vzz is the tensor's principal value of largest size. A coupling is the size of eQVzz/h, for the isotope's tabulated quadrupole moment Q (Stone, IAEA, INDC(NDS)-0833, 2021). A site's number counts its element's sites in the structure's order.", "The gradient at Ni is less sure than the known error says. In our repeats of gradients over 0.3 × 10²¹ V/m² that passed our other checks, our DFT code's and VASP's sizes differed by over a quarter at 17 of 48 sites of Ni and 12 of 44 of Ir, against 4% of all others.", "The gradients are those of the magnetic state, whose order, uneven filling of the orbitals or slight distortion can give a site a gradient or an asymmetry that the structure's symmetry forbids. Where it makes a site's atoms differ, the largest is given. An NQR line leaves out the hyperfine field of that order, which would split it.", "The remaining notes are on the crystal's structure and ground state.", "r²SCAN puts the magnetic metals Cr, Fe and Co too low in energy beside many of their compounds, so one that has been made can seem unstable, most of all where that element is among its competing phases.", "r²SCAN can give a metal moments that are too large, or that the real one lacks, and can choose the wrong order."], "caution": "Some of these results are doubtful; see the notes after them.", "values": {"sites": {"Sc1": {"Vzz_1e21_V_per_m2": 6.44, "asymmetry": 0.35, "Vzz_axis": "along b", "isotope": "45Sc", "quadrupole_coupling_size_MHz": 34.3, "highest_NQR_line_MHz": 7.25}, "Sc2": {"Vzz_1e21_V_per_m2": -2.07, "asymmetry": 0.3, "Vzz_axis": "along b", "isotope": "45Sc", "quadrupole_coupling_size_MHz": 11.0, "highest_NQR_line_MHz": 2.34}, "Co": {"Vzz_1e21_V_per_m2": -0.7, "asymmetry": 0.24, "isotope": "59Co", "quadrupole_coupling_size_MHz": 7.15, "highest_NQR_line_MHz": 1.52}, "Ni": {"Vzz_1e21_V_per_m2": 0.78, "asymmetry": 0.25, "isotope": "61Ni", "quadrupole_coupling_size_MHz": 3.07, "highest_NQR_line_MHz": 1.55}}}, "structure": {"origin_choice": 2, "cell": {"a": 4.19, "b": 7.733, "c": 5.455}, "sites": [["Sc", "2a", 0.25, 0.25, 0.2534], ["Sc", "4e", 0.25, 0.0459, 0.7447], ["Co", "2b", 0.25, 0.75, 0.4562], ["Ni", "2b", 0.25, 0.75, 0.0327]], "relaxed_in": "r²SCAN", "starting_structure": "a calculated one from the Alexandria database"}, "ground_state": {"method": "r²SCAN", "program": "our DFT code", "energy_above_hull_meV_per_atom": 92, "magnetic_order": "antiferromagnetic"}, "notes_on_the_results": {"notes": ["At Co and Ni, a coarser mesh of k-points may change the gradient by up to a quarter, or by 0.04 × 10²¹ V/m² where it is small.", "The remaining notes are on the crystal's structure and ground state.", "In its magnetic order, a distortion strains the crystal by up to 0.6% and shifts atoms by up to 0.01 Å, which is averaged out in the structure that is given."]}, "run_times": {"this_property": ["Our DFT code, r²SCAN single point with electric field gradients, 6 runs (20 atoms, spin-polarised): from 78 s (280 k-points) to 4.1 min (540 k-points) on 16 vCPUs (AMD EPYC), summing to 17 min."]}}